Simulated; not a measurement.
{"formula": "Zn2GeAs3", "space_group": "Cc", "property": "surface energy and work function", "of": {"face": "(0 1 0)", "termination": "half a plane of Zn2As2, with ZnGeAs2 at 2.00 Å beneath it as cut"}, "method": {"name": "r²SCAN on a slab", "program": "dft", "known_error": "In our r²SCAN tests, work functions were 0.2 eV too low on average and up to 0.7 (37 faces of 16 crystals), and five elements' mean surface energies within 21% of measurement; compounds' are untested."}, "notes": ["The surface stress is rough: in our test on one face of a metal, it went from 0.8 to 1.9 N/m with the mesh and the thickness.", "The cut leaves half of one plane on each side, and a face that ends in a whole plane can have very different values.", "The cut breaks 13.4 Zn–As (2.43 to 2.46 Å) bonds per nm², for the two new faces together.", "The slab is bare and stoichiometric. A learned potential (PET-OMat) chose its cut and starting positions, from which r²SCAN relaxed it. A reconstruction may have been missed, and no other thickness was tried."], "caution": "Some of these results are doubtful; see the notes after them.", "values": {"surface_energy_J_per_m2": 0.75, "work_function_eV": 4.4, "tensile_surface_stress_averaged_over_directions_N_per_m": 0.1, "outer_atoms_move_out_from_slab_middle_A": {"As": -0.27, "Zn": -0.47}}, "structure": {"cell": {"a": 6.929, "b": 12.002, "c": 6.826, "beta": 109.23}, "sites": [["Zn", "4a", 0, 0.0828, 0], ["Zn", "4a", 0.0071, 0.2507, 0.5], ["Ge", "4a", 0.0109, 0.4163, 0.0059], ["As", "4a", 0.3761, 0.083, 0.125], ["As", "4a", 0.3795, 0.2491, 0.6216], ["As", "4a", 0.3806, 0.4151, 0.1223]], "relaxed_in": "r²SCAN", "starting_structure": "a calculated one from the Alexandria database", "slab": {"atoms": 24, "thickness_A": 12.0, "surface_cell": {"a": 6.83, "b": 6.93, "gamma": 109.2}}}, "ground_state": {"method": "r²SCAN", "program": "dft", "energy_above_hull_meV_per_atom": 60, "magnetic_order": "none"}, "notes_on_the_results": {"notes": ["Relaxing forms new As–As bonds of 2.54 Å.", "It moves As atoms by up to 1.4 Å, so the values are of a face that has rearranged, and may no longer end as it was cut.", "Another cut of this face gives 0.65 J/m², as the mean of its two sides."]}, "run_times": {"this_property": ["The learned potential PET-OMat, first guess at the structure, which DFT may not use (12 atoms): 11 s on 4 vCPUs (AMD EPYC).", "The learned potential PET-OMat, screening and relaxations of candidate slabs, 3 runs (at most 112 atoms): from 41 s (1 face) to 5.5 min (15 faces) on 16 vCPUs (AMD EPYC), summing to 7.3 min.", "r²SCAN relaxation in a fixed cell, 6 runs (cell with vacuum): from 91 s (24 atoms, 36 k-points, 6 steps) to 7.1 min (48 atoms, 20 k-points, 8 steps) on 16 vCPUs, summing to 28 min.", "r²SCAN single point, 10 runs: from 73 s (24 atoms, 64 k-points, cell with vacuum) to 5.0 min (24 atoms, 440 k-points) on 16 vCPUs (Intel Xeon), summing to 24 min.", "Together these used 16 vCPU-hours.", "These runs were for 6 cuts of its faces together."]}}